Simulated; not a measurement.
{"formula": "SbI3", "space_group": "R-3", "property": "an insulator's quasiparticle gap, as photoemission measures it", "method": {"name": "G₀W₀, starting from the crystal as relaxed in r²SCAN+rVV10", "program": "dft", "settings": {"start": "r²SCAN"}, "as_run": ["G₀W₀ from r²SCAN, by the DFT code, on the structure that r²SCAN+rVV10 relaxed in the DFT code, with the screening's full dependence on frequency and without spin–orbit coupling or phonons."], "by_quantity": ["band gap, least direct gap: G₀W₀ from r²SCAN"], "in_general": "One step of many-body perturbation theory corrects a starting functional's band edges for screened exchange and correlation. Excitons, phonons and spin–orbit coupling, which usually lower absorption edges, are left out. Started from r²SCAN it averaged 0.1 eV above 24 simple solids' measured gaps, and started from HSE06 0.3, scattering by 0.2. From r²SCAN, shallow filled d levels left gaps too narrow, by 1.4 eV in CuCl and 0.5 in ZnO, probably partly because our basis is incomplete. The DFT code calculates the quasiparticle levels. Our own scripts extrapolate them in plane waves and k-points, interpolate the corrections onto the crystal's denser bands, and for heavy atoms may estimate spin–orbit coupling from its effect in r²SCAN."}, "notes": ["G₀W₀ from r²SCAN, by the DFT code, on the structure that r²SCAN+rVV10 relaxed in the DFT code, with the screening's full dependence on frequency and without spin–orbit coupling or phonons."], "structure": {"cell": {"a": 7.423, "c": 20.701}, "sites": [["Sb", "6c", 0, 0, 0.1683], ["I", "18f", 0.0057, 0.3366, 0.919]], "relaxed_in": "r²SCAN+rVV10", "starting_structure": "a measured one from the Crystallography Open Database"}, "values": {"band_gap_by_G₀W₀_from_r²SCAN_in_eV": 3.0, "least_direct_gap_by_G₀W₀_from_r²SCAN_in_eV": 3.0, "excess_of_the_least_direct_gap_over_the_band_gap_by_G₀W₀_from_r²SCAN_in_eV": 0}, "notes_on_the_results": {"notes": ["Band gap by G₀W₀: 3.00 eV, direct, at the zone-boundary point k = (0, 0, 1.5). Other k-points, in another valley or along a flat band, lie so near an edge in energy that whether the gap is direct is too close to tell. Taken at face value, the valence band is 0.04 eV lower at a point near k = (0.14, 0.14, 0.75) than at the zone-boundary point k = (0, 0, 1.5), and the conduction band is about as high at a point near k = (0.16, 0.15, 0.24) as at the zone-boundary point k = (0, 0, 1.5). In r²SCAN+rVV10 the conduction-band bottom is at a point near k = (0.16, 0.15, 0.24), where G₀W₀'s band is too near its own bottom to tell which is lower. Here k is in the reciprocal axes of the conventional cell.", "In r²SCAN without rVV10, G₀W₀'s two edge states lie 2.30 eV apart. With bare exact exchange in place of r²SCAN's exchange and correlation they would lie 7.3 eV apart, so screening takes back 4.3 eV. The quasiparticles' weights Z are 0.76 at the top and 0.77 at the bottom.", "Convergence: 16 k-points, with the screening and the empty bands cut off at 100 eV, give an unconverged 2.93 eV. Extrapolating the mesh, from 8 and 16 points, changes that by 0.00 eV. Extrapolating the basis, by runs with harder PAW files and cutoffs of up to 260 eV on a coarser mesh, and by a remainder that is fitted to higher cutoffs in small cells, changes it by +0.08 eV. The numerical error is about ±0.05 eV, mostly from the basis.", "Spin–orbit coupling narrows r²SCAN's gap by 0.42 eV, and with its effect on each edge G₀W₀ would give about 2.57 eV."], "on_the_method": {"caveats": ["The numerical error is about ±0.05 eV, mostly from the basis."], "uncertainty_of_the_calculation": {"band gap": "0.05 eV"}}}, "run_times": {"this_calculation": ["G₀W₀@r²SCAN quasiparticle energies with their ground state, 3 runs (8 atoms): from 48 s (4 k-points, 814 bands, 100 eV screening cutoff) to 3.5 min (2×2×2 k-mesh, 814 bands, 100 eV screening cutoff) on 4 vCPUs (AMD EPYC), summing to 6.3 min.", "G₀W₀@r²SCAN quasiparticle energies with their ground state, 2 runs (8 atoms): 2.2 min (16 k-points, 814 bands, 100 eV screening cutoff) and 2.5 min (4 k-points, 1,657 bands, 165 eV screening cutoff) on 16 vCPUs.", "G₀W₀@r²SCAN quasiparticle energies with their ground state (8 atoms, 4 k-points, 3,206 bands, 260 eV screening cutoff): 4.9 min on 60 vCPUs (AMD EPYC).", "r²SCAN+rVV10 single point with band energies, 2 runs (8 atoms, 3×3×3 k-mesh): 12 s (bands at 2 k-points) and 13 s (bands at 4 k-points) on 4 vCPUs (AMD EPYC).", "r²SCAN single point, 2 runs (8 atoms): 3 s (3×3×3 k-mesh) and 8 s (5×5×5 k-mesh) on 4 vCPUs (AMD EPYC).", "r²SCAN single point with band energies, 4 runs (8 atoms, 3×3×3 k-mesh): from 4 s (bands at 4 k-points) to 14 s (bands at 51 k-points) on 4 vCPUs (AMD EPYC), summing to 35 s.", "r²SCAN+SOC single point with band energies (8 atoms, 3×3×3 k-mesh, with a search for the band edges over many further k-points): 2.9 min on 16 vCPUs (AMD EPYC).", "Together these used 7.4 vCPU-hours."]}}